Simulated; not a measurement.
{"formula": "LaTaN2S", "space_group": "P4mm", "property": "spin–orbit splittings at the band edges", "method": {"name": "r²SCAN with spin–orbit coupling", "program": "dft", "known_error": "In our tests on 11 semiconductors with no atom heavier than tellurium, r²SCAN's split-off energies were typically 5% under the measured ones (in Carrier and Wei, arXiv:cond-mat/0403409), while its gaps are usually too narrow, and its spin splittings have had only one test against measurement (Sakano et al., arXiv:1205.3005)."}, "notes": ["The bands, and so the gap, were made self-consistent with spin–orbit coupling, with no atom moved.", "Coordinates of k are in the reciprocal axes of the conventional cell."], "values": {"r²SCAN_gap_without_the_coupling_eV": 1.08, "r²SCAN_gap_with_the_coupling_eV": 1.04, "valence_top_at": "near k = (0.5, 0.5, 0.42)", "conduction_bottom_at": "near k = (0.46, 0.46, 0)", "valence_spin_splitting_meV": 0, "valence_spin_splitting_coefficient_α_eV_Å": "under 0.05", "conduction_spin_splitting_meV": 84, "conduction_spin_splitting_coefficient_α_eV_Å": 0.46}, "structure": {"cell": {"a": 3.935, "c": 5.813}, "sites": [["La", "1a", 0, 0, 0], ["Ta", "1b", 0.5, 0.5, 0.3457], ["N", "2c", 0.5, 0, 0.2474], ["S", "1b", 0.5, 0.5, 0.7517]], "relaxed_in": "r²SCAN", "starting_structure": "a calculated one from the Alexandria database"}, "ground_state": {"method": "r²SCAN", "program": "dft", "energy_above_hull_meV_per_atom": 124, "magnetic_order": "none"}, "notes_on_the_results": {"notes": ["Without the coupling, neither edge is a threefold level that lies clear of the other bands, so no split-off energy is given.", "Spins at the valence edge: the band's two branches lie within 1 meV of each other. Near A they have no splitting that is linear in k, or one with a coefficient under 0.05 eV Å. The fit gives about 0.025, which is too small to be resolved here.", "Spins at the conduction edge: the band's two branches lie 84 meV apart. The edge lies 0.094 Å⁻¹ from M, where time reversal makes them meet, and 21 meV lower than the band there. Near M they part by 2αk, with a linear coefficient α of 0.46 eV Å across [0 0 1] and next to nothing along it. The spins circle round the point at right angles to k, in Rashba's pattern. Their component along any one axis makes up at most 50% of their squared length, with each direction of k weighted by its splitting squared. Rashba's pattern makes up 100% of the spins' squared length, with the same weights.", "The remaining notes are on the crystal's structure and ground state.", "At its size, the gap in r²SCAN is typically 20 to 40% too narrow, by our tests, and can be under half the real one."]}, "run_times": {"this_property": ["r²SCAN+SOC single point with band energies (5 atoms, 96 k-points, with a search for the band edges over many further k-points): 11 s on 16 vCPUs (AMD EPYC)."]}}